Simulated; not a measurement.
{"formula": "Ba2MgAl3Ge4", "space_group": "P-4m2", "property": "electric field gradients and quadrupole couplings", "method": {"name": "r²SCAN", "program": "dft", "known_error": "In our tests on 74 crystals, 83 quadrupole couplings of various elements lay typically 10% from the measured ones, and within 25% four times in five, though small ones can be far off."}, "notes": ["The gradients are for atoms at rest. Vzz is the tensor's principal value of largest size. A coupling is the size of eQVzz/h, for the isotope's tabulated quadrupole moment Q (Stone, IAEA, INDC(NDS)-0833, 2021). A site's number counts its element's sites in the structure's order."], "caution": "Some of these results are doubtful; see the notes after them.", "structure": {"cell": {"a": 4.772, "c": 10.265}, "sites": [["Ba", "2g", 0, 0.5, 0.2611], ["Mg", "1a", 0, 0, 0], ["Al", "1b", 0.5, 0.5, 0], ["Al", "2g", 0, 0.5, 0.6129], ["Ge", "1c", 0.5, 0.5, 0.5], ["Ge", "1d", 0, 0, 0.5], ["Ge", "2g", 0, 0.5, 0.8674]], "relaxed_in": "r²SCAN", "starting_structure": "a calculated one from the Alexandria database"}, "values": {"sites": {"Ba": {"Vzz_1e21_V_per_m2": 2.38, "asymmetry": 0.36, "isotope": "137Ba", "quadrupole_coupling_size_MHz": 13.6, "highest_NQR_line_MHz": 6.94}, "Mg": {"Vzz_1e21_V_per_m2": 0.0}, "Al1": {"Vzz_1e21_V_per_m2": -1.25, "asymmetry": 0.0, "Vzz_axis": "along c", "isotope": "27Al", "quadrupole_coupling_size_MHz": 4.45, "highest_NQR_line_MHz": 1.33}, "Al2": {"Vzz_1e21_V_per_m2": -0.11, "asymmetry": 0.7, "Vzz_axis": "along c (towards a neighbouring Ge)", "isotope": "27Al", "quadrupole_coupling_size_MHz": 0.403, "highest_NQR_line_MHz": 0.112}, "Ge1": {"Vzz_1e21_V_per_m2": -9.18, "asymmetry": 0.0, "isotope": "73Ge", "quadrupole_coupling_size_MHz": 43.5, "highest_NQR_line_MHz": 7.25}, "Ge2": {"Vzz_1e21_V_per_m2": -9.79, "asymmetry": 0.0, "isotope": "73Ge", "quadrupole_coupling_size_MHz": 46.4, "highest_NQR_line_MHz": 7.73}, "Ge3": {"Vzz_1e21_V_per_m2": -7.92, "asymmetry": 0.71, "isotope": "73Ge", "quadrupole_coupling_size_MHz": 37.5, "highest_NQR_line_MHz": 5.99}}}, "ground_state": {"method": "r²SCAN", "program": "dft", "energy_above_hull_meV_per_atom": 73, "magnetic_order": "none"}, "notes_on_the_results": {"notes": ["At Al2, a coarser mesh of k-points changes the gradient by 8%.", "By Löwdin's projections, Al1's p orbital along the axis of Vzz holds 0.69 electrons, and the two across it 0.66 each on average; Al2's p orbital along the axis of Vzz holds 0.65 electrons, and the two across it 0.65 each on average. These counts move charge from anions to cations, so they compare only between sites with like neighbours, and to about 0.03 electron. In our tests an imbalance of under 0.2 electron followed the gradient poorly.", "At Mg, Vzz is under 0.005 in size, and is counted as zero.", "At Ba, Ge1, Ge2 and Ge3, a coarser mesh of k-points may change the gradient by up to a quarter, or by 0.04 × 10²¹ V/m² where it is small."]}, "run_times": {"this_property": ["r²SCAN single point with electric field gradients (10 atoms, 1,690 k-points): 18 s on 16 vCPUs (AMD EPYC).", "r²SCAN single point with electric field gradients (10 atoms, 784 k-points): 28 s on 4 vCPUs (AMD EPYC).", "r²SCAN single point (10 atoms, 384 k-points): 27 s on 4 vCPUs (AMD EPYC).", "Together these used 8.5 vCPU-minutes."]}}